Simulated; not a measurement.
{"formula": "Ti2Cr3Si4", "space_group": "P2_1/c", "property": "magnetic ground state among collinear orders", "method": {"name": "r²SCAN", "program": "dft", "known_error": "On metals of V to Ni other than oxides and halides in our tests, it told rightly whether a magnet has a net moment or is an antiferromagnet in 82 of 96, made strong magnets' net moments 14% too large on average, and gave moments to 13 of 22 that have no magnetic order. Its competing phases and elements may have used any of our builds. Put on one zero, their energies agreed within 0.13 meV per atom in nine of ten, but about one magnetic run in fifty ended in another state."}, "notes": ["The moments are spins alone, and a site's is that within a sphere whose radius is about 0.4 of its atom's shortest bond.", "A label such as Cr1 counts that element's sites, in the structure's order.", "r²SCAN puts the magnetic metals Cr, Fe and Co too low in energy beside many of their compounds, so one that has been made can seem unstable, most of all where that element is among its competing phases.", "Plain r²SCAN's moments in the antiferromagnetic metals that we tested were about right where the measured ones are large, but 1 to 2 μB too high where those are about 2 μB or less. Plain r²SCAN also gives moments, small or large, to many metals that have no magnetic order."], "caution": "Some of these results are doubtful; see the notes after them.", "structure": {"cell": {"a": 6.359, "b": 6.335, "c": 6.272, "beta": 109.67}, "sites": [["Ti", "4e", 0.3097, 0.1686, 0.4398], ["Cr", "2a", 0, 0, 0], ["Cr", "4e", 0.2518, 0.6615, 0.2492], ["Si", "4e", 0, 0.1338, 0.633], ["Si", "4e", 0.4162, 0.5428, 0.6417]], "relaxed_in": "r²SCAN", "starting_structure": "a calculated one from the Alexandria database"}, "values": {"magnetic_order": "antiferromagnetic", "kind_of_order_is_decided_in_this_method": true, "net_moment_μB_per_formula_unit": 0.0, "site_moments_μB": {"Ti": [0.26, -0.26], "Cr1": [1.78, -1.78], "Cr2": [1.23, -1.23], "Si1": [0.05, -0.05]}, "list_of_orders": [{"order": "the ground state's order (spins opposed in none of the Cr1–Cr2 pairs at 2.79 Å, none at 2.80 Å, all of the Cr2–Cr2 pairs at 4.16 Å, none at 4.18 Å and none of the Cr1–Cr1 pairs at 4.46 Å)", "energy_meV_per_magnetic_atom": -21}, {"order": "parallel spins", "energy_meV_per_magnetic_atom": 0}, {"order": "spins opposed in half of the Cr1–Cr2 pairs at 2.79 Å, none at 2.80 Å, all of the Cr2–Cr2 pairs at 4.16 Å, all at 4.18 Å and half of the Cr1–Cr1 pairs at 4.46 Å", "energy_meV_per_magnetic_atom": 16.2}, {"order": "spins opposed in all of the Cr1–Cr2 pairs at 2.79 Å, none at 2.80 Å, none of the Cr2–Cr2 pairs at 4.16 Å, none at 4.18 Å and all of the Cr1–Cr1 pairs at 4.46 Å (0.3 to 2.1 μB on Cr)", "energy_meV_per_magnetic_atom": 37}]}, "ground_state": {"method": "r²SCAN", "program": "dft", "energy_above_hull_meV_per_atom": 19}, "notes_on_the_results": {"notes": ["By their coarse meshes of k-points, the list's energies can be several meV off.", "Spins are parallel out to 3.33 Å, and opposed in half of the Cr2–Cr2 pairs at 4.17 Å and in none of the Cr1–Cr1 pairs at 4.46 Å. The spins form (100) layers 1.5 to 3.0 Å apart, three up and three down.", "This is the lowest state found from 25 collinear starts. The list's distances and energies, per Cr, are from rougher runs with fewer k-points, on the structure relaxed from parallel spins. With the two compared states relaxed and with the full k-points, this state lies 24 meV per Cr below parallel spins. The list leaves out further states, from +23 up."]}}